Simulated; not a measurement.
{"formula": "RbVBP2O8(OH)", "space_group": "P2_1/c", "property": "electric field gradients and quadrupole couplings", "method": {"name": "r²SCAN+U (U = 1 eV on V)", "program": "dft", "known_error": "In our tests on 74 crystals, none a known magnet or with a U, 83 quadrupole couplings lay typically 10% from the measured ones, but small ones can be far off, and in four salts with nearly degenerate d orbitals Fe's Mössbauer splittings were mostly 1.6 to 3 times too large."}, "notes": ["The gradients are for atoms at rest. Vzz is the tensor's principal value of largest size. A coupling is the size of eQVzz/h, for the isotope's tabulated quadrupole moment Q (Stone, IAEA, INDC(NDS)-0833, 2021). A site's number counts its element's sites in the structure's order.", "The gradients are those of the magnetic state, whose order, uneven filling of the orbitals or slight distortion can give a site a gradient or an asymmetry that the structure's symmetry forbids. Where it makes a site's atoms differ, the largest is given. An NQR line leaves out the hyperfine field of that order, which would split it.", "Our tests had no ²H. Where water or a CH₃, NH₃ or NH₄ group turns, a measured coupling is an average, and can be far smaller.", "The remaining notes are on the crystal's structure and ground state.", "In our tests on oxides, the gap in r²SCAN with a U missed measured ones by 0.5 eV on average, and was about as often too wide as too narrow.", "r²SCAN+U can choose the wrong magnetic order, or give one to a crystal that really has none."], "caution": "Some of these results are doubtful; see the notes after them.", "values": {"sites": {"Rb": {"Vzz_1e21_V_per_m2": -2.92, "asymmetry": 0.66, "isotope": "87Rb", "quadrupole_coupling_size_MHz": 9.43, "highest_NQR_line_MHz": 5.04}, "V": {"Vzz_1e21_V_per_m2": -7.83, "asymmetry": 0.23, "isotope": "51V", "quadrupole_coupling_size_MHz": 9.85, "highest_NQR_line_MHz": 2.1}, "H": {"Vzz_1e21_V_per_m2": 4.31, "asymmetry": 0.07, "isotope": "2H", "quadrupole_coupling_size_MHz": 0.298, "highest_NQR_line_MHz": 0.228}, "B": {"Vzz_1e21_V_per_m2": -0.27, "asymmetry": 0.44, "Vzz_axis": "at 18° to its shortest bond (to O)", "isotope": "11B", "quadrupole_coupling_size_MHz": 0.267, "highest_NQR_line_MHz": 0.138}, "P1": {"Vzz_1e21_V_per_m2": 3.05, "asymmetry": 0.23}, "P2": {"Vzz_1e21_V_per_m2": -3.08, "asymmetry": 0.38}, "O1": {"Vzz_1e21_V_per_m2": 9.39, "asymmetry": 0.29, "isotope": "17O", "quadrupole_coupling_size_MHz": 5.81, "highest_NQR_line_MHz": 1.72}, "O2": {"Vzz_1e21_V_per_m2": 8.85, "asymmetry": 0.16, "isotope": "17O", "quadrupole_coupling_size_MHz": 5.48, "highest_NQR_line_MHz": 1.64}, "O3": {"Vzz_1e21_V_per_m2": 9.3, "asymmetry": 0.29, "isotope": "17O", "quadrupole_coupling_size_MHz": 5.76, "highest_NQR_line_MHz": 1.7}, "O4": {"Vzz_1e21_V_per_m2": 11.3, "asymmetry": 0.6, "isotope": "17O", "quadrupole_coupling_size_MHz": 6.98, "highest_NQR_line_MHz": 1.97}, "O5": {"Vzz_1e21_V_per_m2": 12.9, "asymmetry": 0.88, "isotope": "17O", "quadrupole_coupling_size_MHz": 7.98, "highest_NQR_line_MHz": 2.15}, "O6": {"Vzz_1e21_V_per_m2": 8.98, "asymmetry": 0.16, "isotope": "17O", "quadrupole_coupling_size_MHz": 5.56, "highest_NQR_line_MHz": 1.66}, "O7": {"Vzz_1e21_V_per_m2": 8.64, "asymmetry": 0.21, "isotope": "17O", "quadrupole_coupling_size_MHz": 5.35, "highest_NQR_line_MHz": 1.59}, "O8": {"Vzz_1e21_V_per_m2": 11.9, "asymmetry": 0.42, "isotope": "17O", "quadrupole_coupling_size_MHz": 7.37, "highest_NQR_line_MHz": 2.14}, "O9": {"Vzz_1e21_V_per_m2": 12.4, "asymmetry": 0.33, "isotope": "17O", "quadrupole_coupling_size_MHz": 7.69, "highest_NQR_line_MHz": 2.26}}}, "structure": {"cell": {"a": 9.43, "b": 8.344, "c": 9.708, "beta": 101.94}, "sites": [["Rb", "4e", 0.1886, 0.0999, 0.0644], ["V", "4e", 0.2096, 0.6511, 0.9382], ["H", "4e", 0.4016, 0.0807, 0.5082], ["B", "4e", 0.3341, 0.061, 0.6965], ["P", "4e", 0.0747, 0.5615, 0.2101], ["P", "4e", 0.4211, 0.7414, 0.721], ["O", "4e", 0.0741, 0.5148, 0.808], ["O", "4e", 0.0894, 0.6643, 0.0829], ["O", "4e", 0.1035, 0.6533, 0.3485], ["O", "4e", 0.1896, 0.0789, 0.7257], ["O", "4e", 0.315, 0.0527, 0.5409], ["O", "4e", 0.3513, 0.6314, 0.8128], ["O", "4e", 0.3595, 0.7162, 0.5653], ["O", "4e", 0.4128, 0.2071, 0.7488], ["O", "4e", 0.4112, 0.5806, 0.2649]], "relaxed_in": "r²SCAN+U (U = 1 eV on V)", "starting_structure": "a measured one from the Crystallography Open Database"}, "ground_state": {"method": "r²SCAN+U", "program": "dft", "energy_above_hull_meV_per_atom": 0, "magnetic_order": "ferromagnetic", "kind_of_order_is_decided_in_this_method": false}, "notes_on_the_results": {"notes": ["By Löwdin's projections, B's p orbital along the axis of Vzz holds 0.58 electrons, and the two across it 0.58 each on average. These counts move charge from anions to cations, so they compare only between sites with like neighbours, and to about 0.03 electron. In our tests an imbalance of under 0.2 electron followed the gradient poorly.", "Where the asymmetry is near 1, Vzz's sign and axis say little.", "The remaining notes are on the crystal's structure and ground state.", "The magnetic order is undecided, since the lowest states are too close to rank with confidence.", "The electrons with a U may settle in several states, and this is the lowest that a search found in this cell."]}, "run_times": {"this_property": ["r²SCAN+U single point with electric field gradients (60 atoms, 60 k-points, spin-polarised): 1.9 min on 16 vCPUs (AMD EPYC).", "r²SCAN+U single point (60 atoms, 60 k-points, spin-polarised): 2.1 min on 16 vCPUs (AMD EPYC).", "Together these used 64 vCPU-minutes."]}}